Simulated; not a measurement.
{"formula": "CaZrCo4P4", "space_group": "P4/mmm", "property": "orbital make-up of the electronic states", "method": {"name": "r²SCAN, with Löwdin's projections of the states", "program": "our DFT code", "known_error": "In our tests on 61 crystals, our DFT code and VASP agreed within 0.05 eV on a centre and 1 point on a share nine times in ten, but another choice of orbitals often changes a share by 10 to 60% of itself, and typically moves a centre by 0.1 eV, or by 0.3 for an early metal's d and 0.7 for a metal's p."}, "notes": ["Our DFT code projects the states on free atoms' orbitals, made orthogonal by Löwdin's method, and our own script averages over energy, so counts and shares are approximate.", "A shell's centre is the mean energy of the middle 80% of its filled states, over all its element's atoms, and its marks are the means around their 10% and 90% points. Its count includes its share of the bonds, so a formally empty shell has one too.", "Energies are from the Fermi level, and states are counted down to −12 eV, or −17 for Zr 4d and P 3p. A shell may have gaps between its marks, so its centre is a mean and needn't be a level. Weight in a distant band can pull a mark far out, and the centre too.", "Densities of states are of both spins, and are converged to about 5%, except beside narrow peaks and in dips. Those at the Fermi level are averaged over about 0.1 eV, so beside a steep edge they take in its tail.", "The rest of the states lies in shells that aren't named, such as most elements' outer s, or in no orbital, as between the atoms. Most metals' empty p shells aren't projected on, so their neighbours' counts and shares take in part of that weight.", "The empty d shell of Ca is projected on for the shares, and not for the counts.", "The d shell of Ca is wide enough to take in part of the neighbours' states, so its weight at the Fermi level can be too high.", "The remaining notes are on the crystal's structure and ground state.", "r²SCAN puts the magnetic metals Cr, Fe and Co too low in energy beside many of their compounds, so one that has been made can seem unstable, most of all where that element is among its competing phases.", "r²SCAN can give a metal moments that are too large, or that the real one lacks, and can choose the wrong order."], "caution": "The crystal's structure or ground state is in some doubt; see the notes after the results.", "structure": {"cell": {"a": 3.779, "c": 9.299}, "sites": [["Ca", "1a", 0, 0, 0], ["Zr", "1d", 0.5, 0.5, 0.5], ["Co", "4i", 0, 0.5, 0.2587], ["P", "2g", 0, 0, 0.3774], ["P", "2h", 0.5, 0.5, 0.1326]], "relaxed_in": "r²SCAN", "starting_structure": "a calculated one, made by putting other elements into a structure from the Materials Project or the Crystallography Open Database and relaxing it with the learned potential PET-OMat"}, "values": {"filled_shells": {"Zr 4d": {"electrons_per_atom": 3.2, "centre_eV": -3.23, "lower_mark_eV": -8.6, "upper_mark_eV": -0.6}, "Co 3d": {"electrons_per_atom": 8.0, "centre_eV": -2.43, "lower_mark_eV": -5.0, "upper_mark_eV": -0.9}, "P 3p": {"electrons_per_atom": 3.8, "centre_eV": -5.37, "lower_mark_eV": -7.9, "upper_mark_eV": -2.5}}, "states_at_the_fermi_level_per_eV_per_atom": 0.31, "mean_states_per_eV_per_atom_in_ranges_from_the_fermi_level": {"−1.5 to 0 eV": 0.72, "−0.3 to 0 eV": 0.35, "0 to 0.3 eV": 0.3, "0 to 1.5 eV": 0.46}, "shares_at_the_fermi_level_percent": {"Co 3d": 52, "P 3p": 17, "Zr 4d": 16, "Ca 3d": 5, "the rest": 10}, "states_at_the_fermi_level_per_eV_per_atom_of_its_element": {"Ca 3d": 0.15, "Zr 4d": 0.48, "Co 3d": 0.4, "P 3p": 0.13}}, "ground_state": {"method": "r²SCAN", "program": "our DFT code", "energy_above_hull_meV_per_atom": 26, "magnetic_order": "ferromagnetic", "kind_of_order_is_decided_in_this_method": false}, "notes_on_the_results": {"notes": ["Within 1.5 eV of the Fermi level the density of states, per eV and atom and averaged over about 0.1 eV, is highest (1.23) at −1.10 eV. It stays above half of that from −2.78 to −0.58 eV, which reaches beyond those 1.5 eV. Within 1.5 eV of the Fermi level it is lowest (0.29) at +0.30 eV.", "The remaining notes are on the crystal's structure and ground state.", "The magnetic order is undecided, since the lowest states are too close to rank with confidence."]}, "run_times": {"this_property": ["Our DFT code, r²SCAN single point with density of states, 2 runs (10 atoms, 324 k-points, 2,023-point k-mesh for the density of states, spin-polarised): 22 to 32 s each on 16 vCPUs (AMD EPYC).", "Of these, the runs added for the analysis of the shells (methods run: r²SCAN) used 8.5 vCPU-minutes.", "Of these, the runs added for the analysis of the Fermi level (methods run: r²SCAN) used 5.9 vCPU-minutes.", "A calculation may also rest on runs that weren't added for it."]}}